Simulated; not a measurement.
{"formula": "Pd2Cu2Al3", "space_group": "R-3m", "property": "electric field gradients and quadrupole couplings", "method": {"name": "r²SCAN", "program": "our DFT code", "known_error": "In our tests on 74 crystals, 83 quadrupole couplings of various elements lay typically 10% from the measured ones, and within 25% four times in five, though small ones can be far off."}, "notes": ["The gradients are for atoms at rest. Vzz is the tensor's principal value of largest size. A coupling is the size of eQVzz/h, for the isotope's tabulated quadrupole moment Q (Stone, IAEA, INDC(NDS)-0833, 2021). A site's number counts its element's sites in the structure's order.", "The gradient at Pd is what is left of large parts that cancel. In our repeats of gradients over 0.3 × 10²¹ V/m² that passed our other checks, our DFT code's and VASP's sizes differed by over a quarter at 3 of 36 sites of Pd and 12 of 55 of Pt."], "caution": "Some of these results are doubtful; see the notes after them.", "values": {"sites": {"Pd": {"Vzz_1e21_V_per_m2": -2.3, "asymmetry": 0.0, "isotope": "105Pd", "quadrupole_coupling_size_MHz": 36.7, "highest_NQR_line_MHz": 11.0}, "Cu": {"Vzz_1e21_V_per_m2": -1.38, "asymmetry": 0.0, "Vzz_axis": "along c (along its bonds to Al and Pd)", "isotope": "63Cu", "quadrupole_coupling_size_MHz": 7.34, "highest_NQR_line_MHz": 3.67}, "Al1": {"Vzz_1e21_V_per_m2": 1.24, "asymmetry": 0.0, "isotope": "27Al", "quadrupole_coupling_size_MHz": 4.38, "highest_NQR_line_MHz": 1.31}, "Al2": {"Vzz_1e21_V_per_m2": 0.47, "asymmetry": 0.0, "isotope": "27Al", "quadrupole_coupling_size_MHz": 1.67, "highest_NQR_line_MHz": 0.501}}}, "structure": {"cell": {"a": 4.203, "c": 18.612}, "sites": [["Pd", "6c", 0, 0, 0.2849], ["Cu", "6c", 0, 0, 0.1424], ["Al", "3a", 0, 0, 0], ["Al", "6c", 0, 0, 0.4276]], "relaxed_in": "r²SCAN", "starting_structure": "a calculated one from the Alexandria database"}, "ground_state": {"method": "r²SCAN", "program": "our DFT code", "energy_above_hull_meV_per_atom": 60, "magnetic_order": "none"}, "notes_on_the_results": {"notes": ["By Löwdin's projections, Cu's d orbitals hold 9.75 electrons, and dxy + dx²−y² − (dxz + dyz)/2 − dz² is 0.00, with z along the axis of Vzz. These counts move charge from anions to cations, so they compare only between sites with like neighbours, and to about 0.03 electron. A positive imbalance makes Vzz more positive, but uneven p orbitals, which aren't counted, often outweigh it.", "At Pd, Al1 and Al2, a coarser mesh of k-points may change the gradient by up to a quarter, or by 0.04 × 10²¹ V/m² where it is small."]}, "run_times": {"this_property": ["Our DFT code, r²SCAN single point with electric field gradients (7 atoms, 5,324 k-points): 13 s on 16 vCPUs (AMD EPYC).", "Our DFT code, r²SCAN single point with electric field gradients (7 atoms, 2,048 k-points): 20 s on 4 vCPUs (AMD EPYC).", "Our DFT code, r²SCAN single point (7 atoms, 1,323 k-points): 19 s on 4 vCPUs (AMD EPYC).", "Together these used 6.1 vCPU-minutes."]}}